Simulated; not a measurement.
{"material": "Hf0.5Zr0.5O2 with Dy on 18.8% of the cation sites and compensating vacancies on 4.69% of the O sites, stress-free", "wanted": "its permittivity, stiffness and piezoelectric constants", "series": ["Hf0.5Zr0.5O2 with 6 X on cation sites and 3 anion vacancies, in a cell of 32 formula units, stress-free: the element X changes", "Hf0.5Zr0.5O2 with 2n Dy on cation sites and n anion vacancies, in a cell of 32 formula units, stress-free: the number n changes", "Fluorite oxides with 6 Dy on cation sites and 3 anion vacancies, in a cell of 32 formula units, stress-free: the host changes"], "method": "Plane-wave PAW DFT in our DFT code, at 0 K, in a neutral periodic cell of 32 formula units, Hf13Zr13Dy6O61, with a smooth cutoff centred at 570 eV (510 in HSE06). Structures were searched with the learned potential PET-MAD, and relaxed on the forces of r²SCAN+rVV10. The cations are in one fixed quasi-random arrangement. Vacancies and guest anions are on the lowest sites that a search of each stress-free phase found. The search for the tetragonal phase leans against forms in which Hf and Zr lose their eighth bond, so such a form can lie lower. The cell's edges are relaxed and its angles held, but for the monoclinic one. The 4f shell of Dy is held in the core. Values in r²SCAN, PBEsol, LDA and HSE06 are each relaxed again in that functional, on its own lattice. Gaps are between the last filled and the first empty level on four k-points that include Γ, after a search for lower electronic states. Optical permittivities and Born charges are by perturbation theory, on k-points that our DFT code refines. The ions' harmonic response, the stiffness and the Berry phases are by finite differences on the k-point (¼, ¼, ¼), and in HSE06 on those four points.", "definitions": "Permittivities are relative and at fixed strain, stiffnesses are at fixed field, and piezoelectric constants are the proper ones. All are those of one domain, with no part from moving walls, hopping defects or a change of phase. Axes 1, 2 and 3 are x, y and z, which lie along or near each cell's a, b and c. In the polar phase a is the long axis, and c points along the polarisation as counted from the fluorite structure. The tetragonal phase has a cell like the fluorite's, and its fourfold axis is that of its largest shift, which is usually a. d33f is along c, with the plane across it clamped. A mean is a third of the trace. The effective polar frequency is that at which one vibration with all the Born charges' strength would give the ions' part of the permittivity. The shifts are means along axis 3, for a field or a strain along it, and linearity is tested only there. Coordinations are Hoppe's effective ones.", "known_errors": ["Mean errors of r²SCAN+rVV10 against measurements at room temperature, with marks that were set beforehand: monoclinic and polar fluorites' static permittivity, 17% on 4 values (mark 25%); bulk yttria-stabilised zirconia's static permittivity, 21% on 4 values (mark 20%) and 44% on 1 change with doping, which misses; doped tetragonal and cubic films' static permittivity, 41% on 6 values (mark 25%), which misses; yttria-stabilised zirconia's optical permittivity, 9% on 1 value (mark 10%).", "For HfO2 and its alloys alone, the sizes were off by these amounts: static permittivity −31 to +145% (8 values).", "For ZrO2 and its alloys alone, the sizes were off by these amounts: static permittivity −11 to +27% (6 values); optical permittivity +9% (1 value).", "Laboratories differ by up to about half on these permittivities. Stiffnesses, piezoelectric constants, strained films and uncompensated vacancies weren't checked against measurements.", "Against denser k-meshes, in one or two doped cells, the semilocal permittivities, stiffnesses and e33 moved by 0.2% at most, and the shears' e by under 2%, but the one k-point splits tetragonal HfO2's two equal principal values by up to 6%.", "In 16 polar cells VASP, along our DFT code's patterns of shifts, differed on average by 2.9% in the ions' part of ε33, 3.7% in e33 and 0.6% in C33.", "In 3 doped hafnias, the standard deviation between two or three quasi-random arrangements was 0 to 2% in the monoclinic phase's mean static permittivity, 1 to 5% in the polar one's, 18 to 39% in the tetragonal one's and 7 to 43% in e33.", "In 5 doped zirconias, the standard deviation between two or three quasi-random arrangements was 0 to 1% in the monoclinic phase's mean static permittivity, 1 to 10% in the polar one's, 2 to 7% in the tetragonal one's and 3 to 32% in e33."], "doubts": ["Some of these results are doubtful; see the notes after them."], "phases": {"polar orthorhombic (Pca2₁)": {"mean_static_permittivity": {"r²SCAN+rVV10": 26.6, "r²SCAN": 25.4, "PBEsol": 28.0, "LDA": 32.5, "HSE06": 24.3}, "static_permittivity_11_22_33": {"r²SCAN+rVV10": [22.1, 24.7, 33.0], "r²SCAN": [21.8, 24.8, 29.7], "PBEsol": [24.1, 26.8, 33.2], "LDA": [22.8, 25.8, 48.8], "HSE06": [21.0, 23.6, 28.3]}, "mean_optical_permittivity": {"r²SCAN+rVV10": 4.69, "r²SCAN": 4.66, "PBEsol": 5.09, "LDA": 5.1, "HSE06": 4.36}, "e33_C_per_m2": {"r²SCAN+rVV10": -0.23, "r²SCAN": -0.31, "PBEsol": -0.31, "LDA": 0.12, "HSE06": -0.26}, "e31_C_per_m2": {"r²SCAN+rVV10": 0.74, "r²SCAN": 0.08, "PBEsol": 0.49, "LDA": 2.97, "HSE06": -0.02}, "e32_C_per_m2": {"r²SCAN+rVV10": -0.32, "r²SCAN": -0.44, "PBEsol": -0.31, "LDA": 0.48, "HSE06": -0.4}, "e15_C_per_m2": {"r²SCAN+rVV10": 0.17, "r²SCAN": 0.07, "PBEsol": 0.15, "LDA": 0.48, "HSE06": 0.02}, "e24_C_per_m2": {"r²SCAN+rVV10": 0.44, "r²SCAN": 0.5, "PBEsol": 0.27, "LDA": 0.77, "HSE06": 0.51}, "d33_pm_per_V": {"r²SCAN+rVV10": -0.6, "r²SCAN": -0.5, "PBEsol": -0.9, "LDA": -2.5, "HSE06": -0.3}, "d31_pm_per_V": {"r²SCAN+rVV10": 4.6, "r²SCAN": 1.6, "PBEsol": 3.5, "LDA": 11.7, "HSE06": 0.9}, "d32_pm_per_V": {"r²SCAN+rVV10": -2.1, "r²SCAN": -1.5, "PBEsol": -1.7, "LDA": -1.7, "HSE06": -1.2}, "d15_pm_per_V": {"r²SCAN+rVV10": 3.5, "r²SCAN": 1.3, "PBEsol": 3.5, "LDA": 8.8, "HSE06": 0.4}, "d24_pm_per_V": {"r²SCAN+rVV10": 10.5, "r²SCAN": 10.0, "PBEsol": 6.3, "LDA": 13.7, "HSE06": 9.2}, "d33f_pm_per_V": {"r²SCAN+rVV10": -0.36, "r²SCAN": -0.68, "PBEsol": -0.72, "LDA": 0.25, "HSE06": -0.57}, "C11_C22_C33_GPa": {"r²SCAN+rVV10": [311, 384, 366], "r²SCAN": [314, 375, 366], "PBEsol": [298, 368, 351], "LDA": [309, 398, 379], "HSE06": [314, 378, 372]}, "C23_C13_C12_GPa": {"r²SCAN+rVV10": [133, 99, 134], "r²SCAN": [130, 100, 130], "PBEsol": [129, 96, 130], "LDA": [141, 112, 134], "HSE06": [129, 97, 126]}, "C44_C55_C66_GPa": {"r²SCAN+rVV10": [49, 66, 78], "r²SCAN": [54, 65, 78], "PBEsol": [41, 63, 73], "LDA": [59, 60, 80], "HSE06": [59, 64, 78]}, "Hill_bulk_and_shear_moduli_GPa": {"r²SCAN+rVV10": [192, 77], "r²SCAN": [193, 80], "PBEsol": [181, 70], "LDA": [204, 81], "HSE06": [193, 83]}, "gap_eV": {"r²SCAN+rVV10": 4.22, "r²SCAN": 4.25, "PBEsol": 3.74, "LDA": 3.74, "HSE06": 5.36}, "lattice_constants_A": {"r²SCAN+rVV10": [5.24, 5.131, 5.138], "r²SCAN": [5.259, 5.142, 5.153], "PBEsol": [5.231, 5.123, 5.13], "LDA": [5.172, 5.086, 5.087], "HSE06": [5.253, 5.136, 5.148]}, "what_explains_them_in_r²SCAN+rVV10": {"volume_per_cation_site_A3": 34.54, "density_g_per_cm3": 8.2, "by_element": {"Dy": {"coordination": 6.7, "bond_A": 2.293, "bader_charge_e": 2.2, "mean_born_charge_e": 3.97, "shift_against_O_pm_per_MV_per_cm": 1.58, "shift_against_O_pm_per_percent_of_strain": -0.49}, "Hf": {"coordination": 6.5, "bond_A": 2.124, "bader_charge_e": 2.72, "mean_born_charge_e": 5.15, "shift_against_O_pm_per_MV_per_cm": 1.28, "shift_against_O_pm_per_percent_of_strain": -0.37}, "Zr": {"coordination": 6.3, "bond_A": 2.137, "bader_charge_e": 2.68, "mean_born_charge_e": 5.23, "shift_against_O_pm_per_MV_per_cm": 1.38, "shift_against_O_pm_per_percent_of_strain": -0.22}, "O": {"coordination": 3.3, "bond_A": 2.151, "bader_charge_e": -1.37, "mean_born_charge_e": -2.6}}, "largest_shear_stress_that_the_held_shape_leaves_GPa": 1.0, "anions'_mean_polar_shift_A": 0.185, "vacancies'_and_guest_anions'_sites": [{"what": "anion vacancy", "bonded_sites": ["Zr", "Zr", "Zr"], "nearest_dopant_A": 3.5, "nearest_vacancy_A": 3.0}, {"what": "anion vacancy", "bonded_sites": ["Dy", "Dy", "Zr"], "nearest_dopant_A": 2.1, "nearest_vacancy_A": 3.0}, {"what": "anion vacancy", "bonded_sites": ["Hf", "Hf", "Zr"], "nearest_dopant_A": 3.3, "nearest_vacancy_A": 4.8}], "effective_polar_frequency_per_cm": 264, "ions'_part_of_the_permittivity_33": {"linear": 28.3, "between fields of ±1 MV/cm": 29.6}, "with_the_ions_clamped": {"e33_C_per_m2": 0.41, "C33_GPa": 422}, "ions'_part_of_e33_C_per_m2": {"linear": -0.63, "between strains of ±0.5%": -0.64}}}, "tetragonal (P4₂/nmc)": {"mean_static_permittivity": {"r²SCAN+rVV10": 29.3, "r²SCAN": 30.9, "PBEsol": 31.1, "LDA": 28.2, "HSE06": 28.9}, "static_permittivity's_principal_values": {"r²SCAN+rVV10": [26.2, 27.3, 34.4], "r²SCAN": [27.2, 28.1, 37.3], "PBEsol": [28.0, 28.5, 36.9], "LDA": [25.8, 27.4, 31.4], "HSE06": [25.7, 26.8, 34.2]}, "mean_optical_permittivity": {"r²SCAN+rVV10": 4.75, "r²SCAN": 4.73, "PBEsol": 5.16, "LDA": 5.18, "HSE06": 4.42}, "Hill_bulk_and_shear_moduli_GPa": {"r²SCAN+rVV10": [207, 88]}, "gap_eV": {"r²SCAN+rVV10": 4.4, "r²SCAN": 4.41, "PBEsol": 3.89, "LDA": 3.88, "HSE06": 5.61}, "lattice_constants_A": {"r²SCAN+rVV10": [5.14, 5.13, 5.141], "r²SCAN": [5.154, 5.144, 5.156], "PBEsol": [5.131, 5.121, 5.131], "LDA": [5.084, 5.077, 5.085], "HSE06": [5.148, 5.138, 5.147]}, "share_of_Hf_and_Zr_with_eight_bonds_of_those_that_vacancies_allow": {"r²SCAN+rVV10": 0.55, "r²SCAN": 0.49, "PBEsol": 0.55, "LDA": 0.62, "HSE06": 0.49}, "note": "In r²SCAN+rVV10 it's nearer to the cubic phase than to the tetragonal one.", "what_explains_them_in_r²SCAN+rVV10": {"volume_per_cation_site_A3": 33.89, "density_g_per_cm3": 8.355, "by_element": {"Dy": {"coordination": 7.3, "bond_A": 2.333, "bader_charge_e": 2.22, "mean_born_charge_e": 3.99, "shift_against_O_pm_per_MV_per_cm": 0.75}, "Hf": {"coordination": 6.8, "bond_A": 2.136, "bader_charge_e": 2.73, "mean_born_charge_e": 5.25, "shift_against_O_pm_per_MV_per_cm": 0.92}, "Zr": {"coordination": 6.8, "bond_A": 2.156, "bader_charge_e": 2.69, "mean_born_charge_e": 5.34, "shift_against_O_pm_per_MV_per_cm": 0.84}, "O": {"coordination": 3.5, "bond_A": 2.17, "bader_charge_e": -1.37, "mean_born_charge_e": -2.65}}, "largest_shear_stress_that_the_held_shape_leaves_GPa": 0.6, "anions'_mean_tetragonal_shift_along_a_b_c_A": [0.08, 0.01, 0.07], "vacancies'_and_guest_anions'_sites": [{"what": "anion vacancy", "bonded_sites": ["Hf", "Hf", "Zr", "Zr"], "nearest_dopant_A": 4.3, "nearest_vacancy_A": 5.7}, {"what": "anion vacancy", "bonded_sites": ["Dy", "Hf", "Hf", "Zr"], "nearest_dopant_A": 2.2, "nearest_vacancy_A": 5.7}, {"what": "anion vacancy", "bonded_sites": ["Dy", "Hf", "Zr", "Zr"], "nearest_dopant_A": 2.2, "nearest_vacancy_A": 5.7}], "effective_polar_frequency_per_cm": 253, "ions'_part_of_the_permittivity_33": {"linear": 22.1, "between fields of ±1 MV/cm": 22.1}}}, "monoclinic (P2₁/c)": {"mean_static_permittivity": {"r²SCAN+rVV10": 17.7, "r²SCAN": 18.2, "PBEsol": 18.6, "LDA": 17.6, "HSE06": 17.5}, "static_permittivity's_principal_values": {"r²SCAN+rVV10": [15.7, 18.3, 19.2], "r²SCAN": [16.0, 18.7, 19.7], "PBEsol": [16.4, 19.1, 20.2], "LDA": [15.6, 18.1, 19.2], "HSE06": [15.7, 18.0, 19.0]}, "mean_optical_permittivity": {"r²SCAN+rVV10": 4.53, "r²SCAN": 4.5, "PBEsol": 4.9, "LDA": 4.92, "HSE06": 4.21}, "Hill_bulk_and_shear_moduli_GPa": {"r²SCAN+rVV10": [180, 85]}, "gap_eV": {"r²SCAN+rVV10": 4.11, "r²SCAN": 4.15, "PBEsol": 3.67, "LDA": 3.62, "HSE06": 5.3}, "lattice_constants_A": {"r²SCAN+rVV10": [5.329, 5.189, 5.221], "r²SCAN": [5.353, 5.207, 5.231], "PBEsol": [5.326, 5.187, 5.216], "LDA": [5.273, 5.142, 5.175], "HSE06": [5.352, 5.211, 5.222]}, "what_explains_them_in_r²SCAN+rVV10": {"angles_deg": [90.0, 90.0, 98.5], "volume_per_cation_site_A3": 35.7, "density_g_per_cm3": 7.932, "by_element": {"Dy": {"coordination": 6.6, "bond_A": 2.289, "bader_charge_e": 2.19, "mean_born_charge_e": 3.9, "shift_against_O_pm_per_MV_per_cm": 0.58}, "Hf": {"coordination": 6.6, "bond_A": 2.126, "bader_charge_e": 2.72, "mean_born_charge_e": 5.13, "shift_against_O_pm_per_MV_per_cm": 0.55}, "Zr": {"coordination": 6.2, "bond_A": 2.122, "bader_charge_e": 2.66, "mean_born_charge_e": 5.11, "shift_against_O_pm_per_MV_per_cm": 0.55}, "O": {"coordination": 3.3, "bond_A": 2.145, "bader_charge_e": -1.36, "mean_born_charge_e": -2.57}}, "largest_shear_stress_that_the_held_shape_leaves_GPa": 0.9, "vacancies'_and_guest_anions'_sites": [{"what": "anion vacancy", "bonded_sites": ["Dy", "Dy", "Hf"], "nearest_dopant_A": 2.0, "nearest_vacancy_A": 5.5}, {"what": "anion vacancy", "bonded_sites": ["Zr", "Zr", "Zr"], "nearest_dopant_A": 3.8, "nearest_vacancy_A": 5.2}, {"what": "anion vacancy", "bonded_sites": ["Hf", "Zr", "Zr"], "nearest_dopant_A": 3.6, "nearest_vacancy_A": 5.2}], "effective_polar_frequency_per_cm": 334, "ions'_part_of_the_permittivity_33": {"linear": 13.6, "between fields of ±1 MV/cm": 13.7}}}}, "changes": {"from": "Hf0.5Zr0.5O2, stress-free", "the polar phase's mean static permittivity": {"r²SCAN+rVV10": 3.7, "r²SCAN": 1.8, "PBEsol": 3.8, "LDA": 9.8, "HSE06": 1.6, "methods_agree_on_the_sign": "yes"}, "the polar phase's e33, in C/m²": {"r²SCAN+rVV10": 1.29, "r²SCAN": 1.06, "PBEsol": 1.13, "LDA": 1.73, "HSE06": 1.09, "methods_agree_on_the_sign": "yes"}, "the polar phase's d33 with its plane clamped, in pm/V": {"r²SCAN+rVV10": 3.52, "r²SCAN": 2.8, "PBEsol": 3.1, "LDA": 4.41, "HSE06": 2.75, "methods_agree_on_the_sign": "yes"}, "the tetragonal phase's mean static permittivity": {"r²SCAN+rVV10": -30.9, "r²SCAN": -46.4, "PBEsol": -32.3, "LDA": -18.0, "HSE06": -34.0, "methods_agree_on_the_sign": "yes"}, "the monoclinic phase's mean static permittivity": {"r²SCAN+rVV10": -0.8, "r²SCAN": -0.6, "PBEsol": -0.8, "LDA": -0.9, "HSE06": -0.6, "methods_agree_on_the_sign": "yes"}}, "r²SCAN+rVV10_structure_of_the_polar_phase": {"cell_A": [[10.479, 0.0, 0.0], [0.0, 10.262, 0.0], [0.0, 0.0, 10.277]], "fractional_positions": {"Dy": "0.9888 0.9954 0.9996; 0.7693 0.4904 0.7452; 0.5003 0.7564 0.7377; 0.4929 0.4959 0.5027; 0.5085 0.2520 0.2467; 0.2696 0.4890 0.7577", "Hf": "0.9843 0.9918 0.4998; 0.0142 0.7548 0.2657; 0.9877 0.4724 0.4925; 0.0178 0.2528 0.7487; 0.7320 0.7713 0.4955; 0.7309 0.2512 0.5054; 0.5154 0.7574 0.2445; 0.4863 0.4867 0.0064; 0.5149 0.2586 0.7550; 0.2652 0.9917 0.2482; 0.2290 0.7579 0.0025; 0.2488 0.7667 0.4948; 0.2389 0.2579 0.0034", "Zr": "0.9996 0.7612 0.7586; 0.0040 0.4908 0.9931; 0.0146 0.2535 0.2428; 0.7611 0.9972 0.7428; 0.7654 0.9965 0.2521; 0.7408 0.7708 0.0031; 0.7538 0.4815 0.2674; 0.7371 0.2641 0.9976; 0.4846 0.9907 0.9952; 0.4849 0.9997 0.4977; 0.2613 0.9909 0.7489; 0.2595 0.4945 0.2502; 0.2383 0.2582 0.4986", "O": "0.8605 0.8612 0.8651; 0.8795 0.8551 0.6187; 0.8672 0.8595 0.3737; 0.8781 0.8371 0.1286; 0.8494 0.6144 0.9230; 0.9475 0.6031 0.6411; 0.9073 0.5998 0.3505; 0.8826 0.3501 0.8762; 0.8827 0.3493 0.6165; 0.8661 0.3503 0.3763; 0.8851 0.3933 0.1281; 0.9283 0.0914 0.8071; 0.8189 0.0862 0.5669; 0.9374 0.0885 0.3262; 0.8209 0.1089 0.0919; 0.6218 0.8753 0.8775; 0.6323 0.8962 0.6150; 0.6140 0.8818 0.3743; 0.6326 0.8989 0.1273; 0.6505 0.6373 0.6191; 0.6633 0.6458 0.3460; 0.6001 0.6468 0.0814; 0.6188 0.3927 0.8812; 0.6340 0.3737 0.6307; 0.6272 0.3841 0.3790; 0.6390 0.3938 0.1257; 0.6832 0.1577 0.8237; 0.5684 0.1518 0.5812; 0.6794 0.1415 0.3401; 0.5705 0.1556 0.0554; 0.3529 0.8531 0.8749; 0.3792 0.8731 0.6143; 0.3648 0.8491 0.3651; 0.3874 0.8534 0.1196; 0.4475 0.5848 0.8424; 0.3371 0.6244 0.5953; 0.4167 0.6027 0.3132; 0.3204 0.5976 0.0715; 0.3781 0.3419 0.8839; 0.3821 0.3467 0.6279; 0.3563 0.3669 0.3765; 0.3750 0.3650 0.1244; 0.4330 0.0800 0.8157; 0.3130 0.0919 0.5702; 0.4255 0.0772 0.3257; 0.3197 0.0897 0.0756; 0.1182 0.8845 0.8707; 0.1257 0.8573 0.6254; 0.1193 0.8937 0.3779; 0.1365 0.8780 0.1333; 0.1280 0.6356 0.8607; 0.1538 0.6386 0.3750; 0.0673 0.6401 0.1142; 0.1194 0.3783 0.8765; 0.1302 0.3910 0.6143; 0.1107 0.3852 0.3655; 0.1380 0.3931 0.1207; 0.1806 0.1514 0.8281; 0.0719 0.1469 0.5780; 0.1827 0.1562 0.3189; 0.0737 0.1685 0.0761"}}, "notes_on_the_results": {"doubts": ["In every method the polar cell lies 31 to 34% of the way from the pure phase to the antipolar phase, so its piezoelectric constants can be far from an undistorted one's.", "Of two searches for the stress-free polar phase, before any neutral vacancy was added, the less distorted cell was kept, which lay 32% of the way to another phase or variant. The other, at 38%, was 21 meV per formula unit lower in r²SCAN+rVV10.", "The polar phase's softest strain has a modulus of 38 GPa in r²SCAN+rVV10, 47 GPa in r²SCAN, 29 GPa in PBEsol, 49 GPa in LDA and 52 GPa in HSE06, so the constants d that involve it are uncertain.", "The methods disagree widely on the polar phase's e33, in C/m²: from -0.31 to 0.12.", "In every method the tetragonal cell has distorted with the cell's own period, and only 49 to 62% of the Hf and Zr that could have eight bonds keep them. That can halve its permittivity."]}, "run_times": ["one phase's search with PET-MAD, and its r²SCAN+rVV10 relaxations in our DFT code, 6 runs (93 atoms): 1,041 to 7,045 s each on 8 vCPUs (AMD EPYC).", "r²SCAN+rVV10 relaxations and responses to fields and strains, for 3 phases, in our DFT code (93 atoms): 4,345 s on 16 vCPUs (AMD EPYC).", "the phases relaxed again in r²SCAN, in our DFT code, with steps from PET-MAD (93 atoms): 249 s on 8 vCPUs (AMD EPYC).", "r²SCAN relaxations and responses to fields and strains, for 3 phases, in our DFT code (93 atoms): 1,811 s on 16 vCPUs (AMD EPYC).", "the phases relaxed again in PBEsol, in our DFT code, with steps from PET-MAD (93 atoms): 151 s on 8 vCPUs (AMD EPYC).", "PBEsol relaxations and responses to fields and strains, for 3 phases, in our DFT code (93 atoms): 1,677 s on 16 vCPUs (AMD EPYC).", "the phases relaxed again in LDA, in our DFT code, with steps from PET-MAD (93 atoms): 209 s on 8 vCPUs (AMD EPYC).", "LDA relaxations and responses to fields and strains, for 3 phases, in our DFT code (93 atoms): 1,623 s on 16 vCPUs (AMD EPYC).", "HSE06 relaxations and responses to fields and strains, for 3 phases, in our DFT code (93 atoms): 472 s on one H200."]}